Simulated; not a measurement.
{"material": "amorphous SiO₂/largely crystalline HfO₂ with an oxide layer of 50% In and 50% Ti", "family": "dipole layers between amorphous silica and largely crystalline hafnia", "design": {"dopant": "In", "codopant": "Ti", "share": 50}, "added_cations_1e14_per_cm2": {"In": 3.63, "Ti": 3.63}, "method": "Learned potentials made this structure. NEP89 quenched the two films, and PET-MAD relaxed them, and then, with every mass set to 25 u, melted the middle of the stack at 5000 K, held it at 3200 K for 4.5 ps, cooled it to 1400 K in 9 ps and then to 100 K, and relaxed it. r²SCAN at 500 eV (PAW, Γ point, dipole correction) then relaxed it for up to 12 steps, towards 0.12 eV/Å. Atoms tagged 0 stayed where the potentials put them, and those tagged 2 moved as one body. The undoped stacks' and crystalline oxides' values were calculated beforehand in the DFT code, with the same PAW files. A threshold shift is the vacuum step of a blank, which is the same stack with a layer of HfO₂, less this stack's.", "check_against_measurements": "This method missed its check: for six elements, differences between mean shifts were 0.32 V off, where 0.25 was allowed and predicting no change gives 0.44. That supports a large change's direction, and not its size. The other quantities are unchecked. No measured shift was compared for In. Measured with Ti alone, in other stacks: about +0.25 V for 1 nm of its oxide (Maeng et al., Applied Physics Letters 96, 082905, 2010).", "limits": "There is no silicon channel, gate metal or fixed charge, and the layer was put at the interface by hand. The potentials have no explicit long-range electrostatics. PET-MAD's energies favour large dipoles more than r²SCAN's do, so it probably exaggerates differences between layers. The slab's free faces can set its gap. The melt's height is fixed by an assumed volume for each oxide, which the added thickness mostly repeats.", "note": "This is one small glass. Its step scatters from glass to glass by 0.6 to 1.2 V, depending on the layer, so only the mean of many is a prediction. A state's shares are as the DFT code divides it among the atoms, and another division would give other shares.", "zero_of_the_shifts": "The blank only adds HfO₂ to HfO₂, which should shift nothing, yet its vacuum step lies 0.26 ± 0.05 V from that of the stack with no layer, for an unknown cause. So the zero of these shifts is unsure by about that much, and those from the blank were mostly more negative than the measured ones. This layer's mean shift is negative from the blank and positive from the stack with no layer, so the calculation doesn't show which way it moves a threshold.", "threshold_shift_of_all_cells_V": {"mean": -0.048, "standard_error": 0.059, "cells": 126, "mean_from_the_stack_with_no_layer": 0.223}, "r2SCAN": {"vacuum_step_hafnia_less_silica_eV": -1.426, "slab_gap_eV": 3.624, "highest_filled_state_shares": {"Si": 0.0, "O": 0.95, "Hf": 0.05, "In": 0.0, "Ti": 0.0}, "lowest_empty_state_shares": {"Si": 0.01, "O": 0.46, "Hf": 0.08, "In": 0.29, "Ti": 0.16}, "threshold_shift_V": -0.406, "largest_force_left_eV_per_angstrom": 0.102, "dopants": {"In": {"effective_coordination_number": 4.9, "oxygen_bond_angstrom": 2.144, "share_of_its_oxygens_on_Si": 0.11, "share_of_its_oxygens_on_Hf": 0.84}, "Ti": {"effective_coordination_number": 3.83, "oxygen_bond_angstrom": 1.824, "share_of_its_oxygens_on_Si": 0.56, "share_of_its_oxygens_on_Hf": 0.31}}, "Si_O_Si_bridges": 42, "oxygens_on_one_Si": 12, "O_O_bonds": 0}, "structure_from_the_learned_potentials": {"cell_angstrom": [10.5, 10.5, 29.0], "elements": "Si O O O O Si O Si O O O O O O O O Si O O O O Si Si O Si Si Si Si O O O O O O O O O Si O O O Si Si O O O Si O Si Si Si Si O O Si O O O O O O O Si Si O O Si Si O Si O O Hf O O O Hf O O Hf O Hf Hf Hf O O O Hf Hf Hf O O O O O O O O O O O Hf O Hf Hf O O O Hf Hf O Hf O Hf O O O O O Hf Hf O O O O O Hf O O O O Hf Hf O Hf O O O O O O O Hf Hf O In Ti In O O O O O O In O O O O O Ti O O In Ti Ti", "tags": "1111100110011010000000000111011101111111110010011001101101101011000000012121111111212112121212121221222211211111112122222122211122122111222212221111111111111111111111", "positions_angstrom": [[1.568, 9.148, 13.291], [5.777, 3.322, 10.76], [10.24, 0.456, 12.016], [1.741, 5.111, 12.362], [4.007, 10.411, 10.364], [8.188, 0.898, 6.788], [1.486, 5.811, 5.139], [4.177, 10.396, 11.978], [8.201, 5.925, 13.841], [5.612, 6.841, 7.136], [10.018, 4.666, 8.398], [8.145, 3.501, 9.469], [8.769, 4.412, 18.271], [2.063, 1.444, 7.759], [9.138, 9.252, 10.174], [3.98, 1.221, 5.81], [5.26, 0.381, 6.381], [0.76, 6.857, 7.454], [5.217, 0.581, 7.982], [10.128, 4.132, 5.892], [8.543, 2.496, 7.115], [6.962, 6.324, 7.934], [1.515, 7.2, 6.048], [6.756, 0.891, 5.976], [4.861, 9.972, 9.09], [0.608, 5.167, 11.22], [9.418, 2.73, 10.184], [8.87, 1.087, 12.577], [9.312, 0.175, 5.814], [1.655, 2.721, 13.384], [0.176, 2.432, 16.413], [10.466, 3.698, 10.948], [3.102, 7.544, 6.262], [0.645, 8.664, 12.005], [4.727, 1.357, 12.347], [1.964, 7.757, 13.995], [6.337, 9.453, 9.713], [8.374, 6.197, 12.26], [1.212, 10.253, 10.005], [10.297, 1.735, 9.206], [6.415, 5.456, 9.198], [5.254, 2.888, 12.249], [1.259, 4.335, 5.853], [4.125, 8.691, 8.397], [1.324, 5.699, 9.834], [7.865, 5.227, 7.069], [2.407, 1.551, 6.129], [7.69, 7.677, 12.07], [8.201, 6.97, 15.096], [0.943, 5.465, 8.276], [9.067, 4.085, 7.148], [7.844, 9.172, 9.129], [6.477, 2.999, 13.314], [0.387, 9.993, 7.678], [10.499, 9.725, 10.977], [9.024, 1.788, 14.038], [1.448, 0.438, 5.433], [8.485, 2.023, 11.327], [2.897, 4.603, 14.813], [7.754, 7.709, 8.367], [7.52, 5.081, 11.505], [8.077, 10.421, 8.133], [6.941, 4.312, 10.222], [2.555, 4.064, 13.308], [0.643, 8.482, 5.496], [5.111, 9.277, 6.057], [0.287, 9.986, 6.055], [4.492, 8.036, 6.94], [2.027, 2.975, 5.395], [0.948, 0.635, 8.68], [1.867, 4.512, 7.356], [9.896, 6.143, 11.707], [8.468, 9.704, 22.322], [8.544, 0.948, 18.27], [4.587, 9.698, 23.808], [6.206, 4.467, 18.146], [9.988, 1.016, 19.687], [7.751, 10.43, 12.778], [6.212, 0.667, 15.163], [2.112, 6.224, 18.498], [6.956, 8.088, 14.832], [4.579, 1.131, 16.344], [0.633, 0.943, 23.419], [2.533, 9.641, 18.238], [7.353, 0.956, 22.039], [8.688, 6.152, 20.164], [6.273, 7.975, 17.935], [5.884, 0.95, 23.433], [7.476, 6.167, 18.416], [3.225, 6.188, 22.328], [3.426, 9.706, 20.065], [1.778, 9.69, 23.847], [0.719, 6.091, 19.998], [4.587, 6.192, 23.81], [5.967, 9.76, 19.86], [1.78, 6.188, 23.847], [1.243, 8.234, 18.9], [7.032, 6.204, 23.861], [1.782, 2.689, 23.846], [0.74, 2.637, 19.724], [4.637, 4.448, 21.845], [0.635, 7.941, 23.424], [4.633, 0.946, 21.847], [0.634, 4.441, 23.423], [4.788, 4.434, 19.683], [3.443, 1.111, 18.198], [4.59, 2.7, 23.802], [3.526, 4.569, 17.883], [7.389, 2.731, 18.405], [10.021, 7.801, 19.782], [9.62, 7.752, 15.131], [4.813, 1.098, 19.742], [3.465, 6.12, 20.16], [10.179, 4.364, 19.739], [9.88, 0.955, 21.835], [3.563, 2.778, 20.204], [9.884, 7.949, 21.84], [4.637, 7.94, 21.85], [9.837, 9.704, 23.793], [5.884, 4.45, 23.435], [8.47, 6.204, 22.328], [1.628, 6.922, 16.671], [7.355, 7.952, 22.042], [7.033, 2.702, 23.855], [7.03, 9.702, 23.852], [9.065, 9.669, 20.207], [4.936, 7.951, 19.741], [6.053, 2.712, 19.961], [2.106, 0.941, 22.031], [9.839, 6.199, 23.801], [8.715, 2.706, 20.152], [8.468, 2.705, 22.324], [3.223, 9.692, 22.33], [0.922, 0.339, 18.433], [0.951, 1.577, 14.789], [3.877, 9.683, 16.443], [9.882, 4.452, 21.839], [2.111, 7.939, 22.038], [7.355, 4.457, 22.044], [2.107, 4.44, 22.033], [8.77, 7.892, 18.256], [9.841, 2.7, 23.795], [5.886, 7.948, 23.437], [3.223, 2.692, 22.325], [5.206, 9.249, 12.533], [1.793, 2.545, 17.86], [0.775, 6.862, 15.122], [9.596, 4.235, 16.319], [3.998, 3.83, 12.599], [5.948, 1.193, 17.906], [5.177, 3.017, 15.736], [5.052, 6.06, 15.757], [2.792, 10.046, 12.694], [8.006, 6.034, 16.392], [4.947, 7.964, 16.295], [0.893, 10.139, 14.397], [2.654, 1.729, 15.873], [6.001, 6.255, 19.887], [7.837, 2.967, 16.281], [3.672, 7.756, 18.167], [7.115, 2.177, 14.813], [0.903, 4.562, 18.003], [0.186, 5.197, 14.927], [7.551, 9.647, 18.486], [4.229, 4.548, 16.071], [6.872, 8.919, 13.089]]}, "structure_after_r2SCAN": {"cell_angstrom": [10.5, 10.5, 29.0], "elements": "Si O O O O Si O Si O O O O O O O O Si O O O O Si Si O Si Si Si Si O O O O O O O O O Si O O O Si Si O O O Si O Si Si Si Si O O Si O O O O O O O Si Si O O Si Si O Si O O Hf O O O Hf O O Hf O Hf Hf Hf O O O Hf Hf Hf O O O O O O O O O O O Hf O Hf Hf O O O Hf Hf O Hf O Hf O O O O O Hf Hf O O O O O Hf O O O O Hf Hf O Hf O O O O O O O Hf Hf O In Ti In O O O O O O In O O O O O Ti O O In Ti Ti", "tags": "1111100110011010000000000111011101111111110010011001101101101011000000012121111111212112121212121221222211211111112122222122211122122111222212221111111111111111111111", "positions_angstrom": [[1.602, 9.032, 13.246], [5.787, 3.258, 10.724], [10.279, 0.4, 12.002], [1.754, 5.029, 12.342], [4.005, 10.399, 10.362], [8.188, 0.898, 6.788], [1.486, 5.811, 5.139], [4.2, 10.333, 11.969], [8.251, 5.827, 13.782], [5.612, 6.841, 7.136], [10.018, 4.666, 8.398], [8.147, 3.469, 9.445], [8.886, 4.222, 18.177], [2.063, 1.444, 7.759], [9.148, 9.235, 10.162], [3.98, 1.221, 5.81], [5.26, 0.381, 6.381], [0.76, 6.857, 7.454], [5.217, 0.581, 7.982], [10.128, 4.132, 5.892], [8.543, 2.496, 7.115], [6.962, 6.324, 7.934], [1.515, 7.2, 6.048], [6.756, 0.891, 5.976], [4.861, 9.972, 9.09], [0.621, 5.117, 11.2], [9.415, 2.7, 10.163], [8.892, 1.019, 12.53], [9.312, 0.175, 5.814], [1.689, 2.61, 13.332], [0.202, 2.268, 16.327], [10.467, 3.655, 10.932], [3.102, 7.544, 6.262], [0.682, 8.595, 11.944], [4.763, 1.285, 12.352], [2.016, 7.634, 13.922], [6.338, 9.453, 9.708], [8.391, 6.14, 12.21], [1.23, 10.241, 9.989], [10.294, 1.722, 9.181], [6.414, 5.433, 9.183], [5.278, 2.818, 12.216], [1.259, 4.335, 5.853], [4.125, 8.691, 8.397], [1.341, 5.669, 9.83], [7.865, 5.227, 7.069], [2.407, 1.551, 6.129], [7.708, 7.622, 12.036], [8.265, 6.847, 15.049], [0.943, 5.465, 8.276], [9.067, 4.085, 7.148], [7.846, 9.172, 9.126], [6.511, 2.941, 13.266], [0.387, 9.993, 7.678], [10.528, 9.679, 10.947], [9.056, 1.719, 13.985], [1.448, 0.438, 5.433], [8.496, 1.952, 11.287], [2.921, 4.488, 14.778], [7.754, 7.709, 8.367], [7.527, 5.028, 11.471], [8.077, 10.421, 8.133], [6.936, 4.272, 10.19], [2.568, 3.965, 13.267], [0.643, 8.482, 5.496], [5.111, 9.277, 6.057], [0.287, 9.986, 6.055], [4.492, 8.036, 6.94], [2.027, 2.975, 5.395], [0.948, 0.635, 8.68], [1.867, 4.512, 7.356], [9.913, 6.104, 11.664], [8.607, 9.501, 22.241], [8.634, 0.753, 18.181], [4.726, 9.494, 23.727], [6.32, 4.275, 18.094], [10.076, 0.811, 19.604], [7.784, 10.356, 12.74], [6.251, 0.526, 15.07], [2.224, 6.032, 18.419], [7.029, 7.979, 14.797], [4.621, 0.957, 16.264], [0.772, 0.74, 23.338], [2.624, 9.435, 18.15], [7.492, 0.752, 21.957], [8.813, 5.943, 20.082], [6.379, 7.773, 17.86], [6.024, 0.747, 23.351], [7.581, 5.972, 18.353], [3.364, 5.985, 22.246], [3.543, 9.505, 19.973], [1.917, 9.487, 23.765], [0.834, 5.887, 19.911], [4.726, 5.989, 23.728], [6.089, 9.573, 19.765], [1.919, 5.984, 23.765], [1.368, 8.041, 18.866], [7.172, 6.001, 23.779], [1.922, 2.486, 23.764], [0.835, 2.424, 19.636], [4.776, 4.245, 21.763], [0.775, 7.738, 23.342], [4.773, 0.742, 21.766], [0.774, 4.237, 23.341], [4.9, 4.246, 19.603], [3.519, 0.922, 18.118], [4.73, 2.497, 23.72], [3.661, 4.455, 17.801], [7.485, 2.535, 18.335], [10.137, 7.595, 19.708], [9.688, 7.621, 15.1], [4.917, 0.901, 19.649], [3.587, 5.936, 20.083], [10.295, 4.164, 19.65], [10.019, 0.752, 21.754], [3.679, 2.59, 20.118], [10.024, 7.746, 21.758], [4.777, 7.737, 21.769], [9.977, 9.501, 23.712], [6.023, 4.247, 23.353], [8.61, 6.001, 22.246], [1.691, 6.781, 16.617], [7.495, 7.749, 21.961], [7.172, 2.498, 23.773], [7.169, 9.498, 23.77], [9.171, 9.464, 20.126], [5.044, 7.766, 19.657], [6.165, 2.504, 19.888], [2.246, 0.737, 21.95], [9.978, 5.995, 23.72], [8.828, 2.512, 20.067], [8.608, 2.502, 22.242], [3.362, 9.488, 22.248], [1.007, 0.13, 18.352], [0.961, 1.433, 14.699], [3.96, 9.502, 16.356], [10.021, 4.249, 21.757], [2.25, 7.736, 21.956], [7.494, 4.254, 21.962], [2.246, 4.237, 21.951], [8.893, 7.684, 18.178], [9.98, 2.497, 23.714], [6.025, 7.744, 23.355], [3.362, 2.489, 22.243], [5.231, 9.17, 12.49], [1.846, 2.323, 17.758], [0.839, 6.731, 15.066], [9.643, 4.072, 16.205], [4.016, 3.752, 12.563], [6.02, 1.021, 17.815], [5.205, 2.851, 15.681], [5.149, 5.894, 15.636], [2.822, 9.971, 12.698], [8.062, 5.873, 16.315], [5.064, 7.795, 16.216], [0.892, 9.988, 14.358], [2.675, 1.518, 15.794], [6.121, 6.079, 19.815], [7.871, 2.811, 16.216], [3.788, 7.564, 18.069], [7.127, 2.061, 14.751], [1.044, 4.353, 17.933], [0.238, 5.07, 14.848], [7.666, 9.438, 18.386], [4.3, 4.409, 15.987], [6.893, 8.85, 13.072]]}, "run_times": ["melt and quench of 2 cells with the learned potential PET-MAD, 64 runs (166 atoms): 2,006 to 6,057 s each on 4 vCPUs (AMD EPYC, Intel Xeon).", "r²SCAN relaxation, 127 runs (166 atoms): 87 to 971 s each on 16 vCPUs (AMD EPYC, Intel Xeon).", "HSE06 single point, 4 runs (166 atoms): 554 to 1,938 s each on 16 vCPUs (AMD EPYC, Intel Xeon)."]}